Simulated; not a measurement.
{"formula": "AgGaOS", "space_group": "P2_1/c", "property": "Seebeck coefficient against doping and temperature", "of": {"carriers": "holes"}, "method": {"name": "Boltzmann equation at a constant relaxation time, on HSE06's bands with spin–orbit coupling, as our own script fitted them to its levels and r²SCAN's", "program": "The DFT code and BoltzTraP2 26.3.1", "known_error": "In our only tests with gaps over 1 eV in r²SCAN, on three oxides and TiCoSb, whose gaps reach 2.2 eV, it fell short of all 14 measured coefficients, typically by a third. Our checks add no k-points between the lines that a note describes, so a value can occasionally be off by several times what they show, above all where many bands cross near an edge, as in a supercell."}, "notes": ["Each mass is that of one parabolic band with as many holes and the same conductivity or Seebeck coefficient.", "The values without an axis are for grains of all orientations side by side. In so low a symmetry the axes are the conductivity's principal ones, which are found anew at each doping and temperature.", "While one sign of carrier conducts, the coefficient depends on how the relaxation time changes with energy, and not on its length. The second set of values has scattering in proportion to the density of states, which in doped crystals missed measurements by more, nearly always falling short, and sometimes had the wrong sign.", "Doping only moves the Fermi level in the static crystal's bands, which is crude at 10²¹ per cm³. Phonon drag and polarons are left out, and whether the crystal can be so doped or so heated isn't calculated.", "The remaining notes are on the crystal's structure and ground state.", "r²SCAN puts Cu's and Ag's filled d levels too high, so such a compound's gap is typically 0.6 to 1.1 eV too narrow, and can close."], "caution": "Some of these results are doubtful; see the notes after them.", "values": {"net_doping_per_cm3": [1e+18, 1e+19, 1e+20, 1e+21], "seebeck_coefficient_microvolt_per_K": {"300 K": [710, 512, 315, 129], "600 K": [774, 575, 377, 180], "900 K": [805, 606, 408, 210]}, "seebeck_coefficient_with_scattering_by_density_of_states_microvolt_per_K": {"300 K": [669, 471, 278, 120], "600 K": [765, 567, 370, 182], "900 K": [803, 605, 407, 211]}, "seebeck_coefficient_by_axis_microvolt_per_K": {"best conducting": {"300 K": [713, 515, 318, 130], "600 K": [775, 576, 378, 180], "900 K": [806, 608, 410, 211]}, "second": {"300 K": [714, 516, 319, 134], "600 K": [777, 579, 380, 183], "900 K": [806, 608, 409, 210]}, "third": {"300 K": [653, 455, 258, 70], "600 K": [720, 521, 323, 131], "900 K": [765, 567, 369, 177]}}, "conductivity_over_relaxation_time_1e18_per_ohm_m_s": {"300 K": [0.02, 0.2, 2.0, 18], "600 K": [0.017, 0.17, 1.7, 16], "900 K": [0.016, 0.16, 1.6, 15]}, "conductivity_over_relaxation_time_by_axis_1e18_per_ohm_m_s": {"best conducting": {"300 K": [0.03, 0.3, 2.9, 28], "600 K": [0.026, 0.26, 2.6, 25], "900 K": [0.024, 0.24, 2.4, 23]}, "second": {"300 K": [0.026, 0.26, 2.6, 25], "600 K": [0.023, 0.23, 2.3, 23], "900 K": [0.022, 0.22, 2.2, 21]}, "third": {"300 K": [0.0037, 0.037, 0.35, 2.2], "600 K": [0.002, 0.02, 0.2, 1.5], "900 K": [0.0015, 0.015, 0.14, 1.2]}}, "fermi_level_below_the_valence_band_top_eV": {"300 K": [-0.15, -0.09, -0.03, 0.05], "600 K": [-0.35, -0.23, -0.11, 0.02], "900 K": [-0.57, -0.39, -0.21, -0.02]}, "conductivity_mass_in_electron_masses": {"300 K": [1.4, 1.4, 1.4, 1.6], "600 K": [1.6, 1.6, 1.6, 1.7], "900 K": [1.8, 1.8, 1.8, 1.9]}, "seebeck_mass_in_electron_masses": {"300 K": [5.3, 5.3, 5.3, 5.0], "600 K": [4.4, 4.4, 4.3, 4.0], "900 K": [3.7, 3.7, 3.7, 3.5]}, "highest_power_factor_over_relaxation_time_1e10_W_per_m_K2_s": {"300 K": 32, "600 K": 53, "900 K": 66}, "doping_at_that_power_factor_per_cm3": {"300 K": 6e+20, "600 K": 1e+21, "900 K": 1e+21}, "seebeck_coefficient_at_that_power_factor_microvolt_per_K": {"300 K": 165, "600 K": 180, "900 K": 210}, "gap_of_these_bands_eV": 1.91}, "structure": {"cell": {"a": 9.218, "b": 5.508, "c": 5.834, "beta": 98.09}, "sites": [["Ag", "4e", 0.0398, 0.2183, 0.3365], ["Ga", "4e", 0.3992, 0.0887, 0.3128], ["O", "4e", 0.4578, 0.1626, 0.6294], ["S", "4e", 0.1906, 0.5384, 0.6181]], "relaxed_in": "r²SCAN", "starting_structure": "a calculated one from the Open Quantum Materials Database"}, "ground_state": {"method": "r²SCAN", "program": "dft", "energy_above_hull_meV_per_atom": 103, "magnetic_order": "none"}, "notes_on_the_results": {"notes": ["The bands are r²SCAN's, corrected by a fit to HSE06's own levels at 38 k-points. Near the edges the fit misses a point that is left out of it by about 5 meV, on average.", "The bands have a gap of 1.91 eV, against a gap of 1.25 eV in r²SCAN with spin–orbit coupling.", "Within 0.3 eV of their top, the valence bands have maxima at a point near k = (0.4, 0.36, −0.36) (4 valleys), at the zone-boundary point k = (0.5, 0.5, −0.5) (one valley, 0.06 eV lower), at the zone-boundary point k = (0.5, 0, 0) (one valley, 0.17 eV lower), at the zone-boundary point k = (0.5, 0.5, −0.5) (one valley, 0.19 eV lower) and further off at other points. Here k is in the reciprocal axes of the conventional cell. Valleys with a barrier of under 15 meV between them count as one. Where two bands cross, the interpolation can make the crossing look like a valley.", "The sums count the calculated bands' states within 1.2 eV of the band edges, with BoltzTraP2's limit on the Fermi function's argument (fd._FD_XMAX) set to 60. For the second set, our script finds the mean squared velocity at each energy in bins of 0.005 meV, on up to eight randomly shifted k-meshes.", "BoltzTraP2 interpolated the bands from 818 k-points that symmetry leaves distinct, and misses further points near the edges by about 2 meV. The crystal's lattice planes lie up to 9.1 Å apart, so each k-point near a band edge was put on a line of 12 across the zone, at right angles to those planes. As a check, the sums were repeated with lines of half as many, and with a Fourier series that is smoother from one line to the next, each time with other random shifts. That changes the given tables of Seebeck coefficients and conductivities by 4% or less, with a coefficient's size taken as at least 86 μV/K and at most 500.", "The highest power factor is sought among the dopings of 10¹⁷ to 10²¹ per cm³ that give the coefficient the carriers' own sign, and leave the Fermi level within 0.5 eV of the gap. At 600 and 900 K it is still rising at one of those limits.", "The remaining notes are on the crystal's structure and ground state.", "The crystal's relaxation began in space group P2_1 with 16 atoms in the primitive cell, and ended within 0.03 Å of the higher symmetry of space group P2_1/c.", "Started from a learned potential's guess instead, DFT relaxes the crystal into another form, with space group P2_1/c and 18.66 Å³ per atom, which is 7 meV per atom lower, and which the energy above the hull doesn't count."]}, "run_times": {"this_property": ["r²SCAN+SOC single point with band energies, 8 runs (16 atoms, 36 k-points): from 8 s (bands at 8 k-points) to 58 s (bands at 79 k-points) on 16 vCPUs, summing to 4.5 min.", "Gaussian-process model of a hybrid's correction to the bands, 3 runs: 2 s each on 4 vCPUs (Intel Xeon), summing to 6 s.", "HSE06+SOC single point with band energies, 4 runs (16 atoms, 18 k-points, light settings): from 77 s to 1.7 min (both of those: bands at 6 k-points) on 32 vCPUs (AMD EPYC), summing to 5.8 min.", "r²SCAN+SOC single point with band energies, 6 runs (16 atoms, 36 k-points): from 2.4 min to 2.6 min (both of those: bands at 77 k-points) on 16 vCPUs (Intel Xeon), summing to 15 min.", "BoltzTraP2, band interpolation and Boltzmann transport, 3 runs (16 atoms, 7 bands): from 11 s (524 irreducible k-points) to 17 s (818 irreducible k-points) on 4 vCPUs (AMD EPYC), summing to 41 s.", "BoltzTraP2, band interpolation and search for valleys (16 atoms, 7 bands, 364 irreducible k-points): 5 s on 4 vCPUs (AMD EPYC).", "Together these used 8.4 vCPU-hours."]}}